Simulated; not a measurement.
{"formula": "BaSnSi3O9", "space_group": "P-6c2", "property": "barrier to an ion's migration", "of": {"ion": "Ba", "charge": 2, "mechanism": "interstitial", "path": "the easiest that leads in all three directions"}, "method": {"name": "r²SCAN in a supercell, on paths from nudged elastic bands in the learned potential PET-MAD", "program": "The DFT code, with UPET 0.3.1 and ASE 3.30 for the paths", "known_error": "For insulators' own interstitials we have compared only four barriers with measurements, and plain r²SCAN was 0.2 to 0.4 eV too low for F in three fluorites, and 0.06 for Ag in AgBr; the highest of those barriers is about 1.0 eV."}, "notes": ["The barrier is the least energy, above the lowest form of one isolated interstitial, at which the hops that were found join into one network in three directions. The energy to make the interstitial, its binding to other defects, and zero-point motion are left out.", "The supercell has 84 atoms and repeats every 9.9 Å, with the crystal's lattice held. The interstitial is made by adding Ba²⁺, against a uniform background charge, so no polaron goes with it.", "The potential's own figures and the hops' lengths come from structures that the learned potential PET-MAD relaxed and DFT didn't. The potential was trained on r²SCAN, and has no notion of charge.", "Within one search, any second potential only recalculates the energies, with no atom moved, and its figures aren't given here.", "The search follows a limited number of forms and hops, and can miss a lower path.", "Fixed settings of the search for hops, unless a run says otherwise: BFGS relaxes the defect's forms to 0.015 eV/Å or for 150 steps, whichever comes first. Each hop is first relaxed halfway along, in up to 5 of the roomiest ways past the atoms in between. Only hops that may bear on a barrier, and a few more, get a band, by one of those ways. Another way gets one only if its middle lies below that band's top, so a lower way can be missed. A band starts with 5 to 9 images between its ends, and has springs of 1 eV/Å² and the improved tangent. FIRE moves it to 0.3 eV/Å or for 25 steps, and then, with its top image climbing and looser limits for the others, to 0.04 eV/Å or for 80 steps. A band that passes a resting place is split there. A top image that hasn't settled is then moved on its own, by BFGS. A hop is given up if its ends relax to other places, if over 0.12 eV/Å is left on its top image, or if an atom jumps over 2.2 Å between images. In a larger cell BFGS relaxes each form and saddle to 0.01 eV/Å or for 110 steps, with a saddle kept from moving along its unstable mode, or along its band if none is found. It counts as lost there if its fastest atom's distance to one of its 4 nearest neighbours changes by over 0.3 Å. Any band still running 120 minutes into the search is stopped, and so is any relaxation at 180 minutes.", "Fixed settings of the denser bands in PET-MAD: up to 12 hops that still have no saddle, and may decide the easiest path or the barrier that was asked for, get such bands from two starts, and keep the lower. Those have 7 to 35 images between their ends, whatever number the run has set, and springs of 5 eV/Å². FIRE moves them whole for up to 250 steps, and only then do their top images climb, by BFGS. They are given up 220 minutes into the search, and in this potential the search's other two limits on time are 180 minutes longer than usual.", "Fixed settings of DFT's correction of a hop: it takes up to 10 quasi-Newton steps, which start from the potential's force constants and move no atom over 0.2 Å. They end once the next is predicted to change the energy by under 0.02 eV, or 0.06 after the last that is allowed, and that change is added. A saddle whose first forces reach 0.15 eV/Å (rms) is also tested by a step off it, if any step is left.", "The values leave out spin–orbit coupling.", "The remaining notes are on the crystal's structure and ground state.", "The gap in r²SCAN is typically 20 to 30% too narrow, by our tests."], "caution": "Some of these results are doubtful; see the notes after them.", "structure": {"cell": {"a": 6.753, "c": 9.888}, "sites": [["Ba", "2a", 0, 0, 0], ["Sn", "2c", "1/3", "2/3", 0], ["Si", "6k", 0.4479, 0.0503, 0.25], ["O", "6k", 0.4173, 0.2774, 0.25], ["O", "12l", 0.0873, 0.41, 0.1144]], "relaxed_in": "r²SCAN", "starting_structure": "a measured one from the Crystallography Open Database"}, "values": {"barrier_in_all_three_directions_eV": 3.65, "hops_calculated_in_DFT": [{"between": "form A and form B", "atoms_move_by_Å": [3.9, 2.44], "saddle_above_the_lowest_form_eV": 3.65}, {"between": "form A and form B", "length_Å": 4.59, "saddle_above_the_lowest_form_eV": 3.65}], "neighbours_of_the_ion_that_moves_farthest": {"at_the_limiting_saddle": "5 O at 2.47 to 2.75 Å, 2 more O at 2.91 Å and 4 Si at 3.07 to 3.49 Å", "nearest_other_atom_there": "Ba at 3.20 Å", "nearest_O_there_had_they_not_moved": "1.99 to 3.05 Å"}, "by_the_learned_potential_alone": {"barrier_in_all_three_directions_without_size_correction_eV": null, "energies_along_the_limiting_hop_without_size_correction_eV": [0.0, 0.17, 0.56, 1.37, 2.47, 3.3, 3.59, 3.05, 2.39], "limiting_hop_bows_by_Å": 0.2}}, "ground_state": {"method": "r²SCAN", "program": "dft", "energy_above_hull_meV_per_atom": 0, "magnetic_order": "none"}, "notes_on_the_results": {"notes": ["As the potential relaxes it in this supercell, without DFT, the interstitial can rest in several forms. Form A is at (0.67, 0.33, 0.00), with 12 O at 2.73 to 3.01 Å and 6 Si at 3.14 Å. Form B, which is 2.38 eV higher, is at (0.00, 0.00, 0.25), with 9 O at 2.61 to 2.83 Å, 3 Si at 3.00 Å and 2 Ba at 3.19 Å.", "For the interstitial, DFT's energy is that of a structure which the potential relaxed and DFT didn't, since DFT's forces on it were already small.", "The barrier isn't corrected for the strain between the defect and its periodic copies, which is often worth 0.1 eV. The potential's correction, from a cell of 252 atoms (15.3 Å), wasn't applied, since its energies shift there against each other by up to 0.61 eV, which is more than strain would explain, so the cell's size may matter more than usual. With the larger cell's energies, the potential's own barrier would go from 3.59 to 3.67 eV. No elastic band was run there, and its forms and saddles were only relaxed again, so one of them may have turned into another. By a sum over point charges, the charge's interaction with its copies makes the barrier too high by about 0.5 eV divided by the static permittivity, which wasn't calculated.", "On the potential's interstitial and saddle, r²SCAN found forces of 0.09 eV/Å (rms). Relaxing the saddle in r²SCAN moved atoms by up to 0.07 Å. That took 1 step for the saddle.", "Of 5 candidate hops, the potential has a finished band for 4. The search dropped 1 of the 5 beforehand, for lying over about 5 eV halfway or for sliding to another resting place. With no correction for the cell's size, it has the limiting hop's top at 3.59 eV. The lowest hops that this calculation left to the potential are one from form B to form B, in which 2 atoms move together, by 2.44 and 2.44 Å, with its top at 2.64 eV; one from form A to form A, in which 2 atoms move together, by 3.90 and 3.90 Å, at 2.97 eV.", "The easiest path, which crosses the crystal along c, takes 2.81 eV, by a calculation that rests partly on structures which only the potential relaxed.", "The potential's own barrier has no value, since the interstitial's forms shift against each other by 0.53 eV between supercells of 84 and 252 atoms. Taken as they stand, its energies give 3.59 eV in this supercell. The potential's own barrier is rough, as any over 3 eV is, since a potential learns few cells that are so squeezed."]}, "run_times": {"this_property": ["The learned potential PET-MAD, relaxations and nudged elastic bands for an interstitial's hops, then single points of the smaller cell in PET-OMat (85 atoms, at least 4 paths, minima and saddles relaxed again with 253 atoms): 24 min on 16 vCPUs (AMD EPYC).", "The learned potential PET-MAD, finite-difference Hessian to precondition DFT's steps, 3 runs (85 atoms): 77 s to 1.8 min each on 4 vCPUs (AMD EPYC), summing to 4.6 min.", "r²SCAN single point, 5 runs (85 atoms, 1 k-point, charged cell): 15 to 27 s each on 4 vCPUs (AMD EPYC), summing to 1.8 min.", "Together these used 6.8 vCPU-hours."]}}